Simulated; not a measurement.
{"title": "The residual resistivity of RuAl (CsCl type) with Mg on sites of Ru, 11.8 for each 100 of all its sites, which is 24% of its Ru sites", "composition, at.%": {"Ru": 38.2, "Al": 50.0, "Mg": 11.8}, "the perfect crystal": "RuAl (CsCl type), Pm-3m (221)", "series": ["The residual resistivity of RuAl (CsCl type) with Mg on sites of Ru", "The residual resistivity of RuAl (CsCl type) with defects, about 12 for each 100 of all the crystal's sites", "The residual resistivity of aluminides with Mg on sites of the other element, about 12 for each 100 of all the crystal's sites"], "method": "The Kubo–Greenwood formula, summed by our own script on the levels and velocities of plane-wave PAW DFT in VASP 6.6.1, in r²SCAN, PBEsol and LDA, all on structures that PBEsol relaxed at 400 eV on 2×2×2 k-points. Each method has one self-consistent run on each cell, on 8 other inequivalent k-points, at 400 eV, with a Gaussian smearing of 0.1 eV and the PBE PAW datasets Mg, Al and Ru. The runs have no spin, and no moments were tried. A periodic cell conducts perfectly by itself, so each one's conductivity, as a mean over directions, was summed with an added scattering rate η of 0.1 to 0.5 eV (a Lorentzian's half width), and fitted to 1/(ρ + aη) + cη. The result is the cells' mean ρ, and the extrapolation is our own. The atoms are at rest, so it leaves out phonons, as well as grain boundaries, surfaces, spin–orbit coupling and localisation beyond the cell.", "structures found by": "Three supercells of different shapes each had 106 Ru and 106 Al sites. In each, 25 random Ru atoms were replaced by Mg. Each cell was shaken and relaxed on the learned potential PET-MAD, and PBEsol then relaxed its atoms and its cell. The disorder is frozen in, and wasn't annealed. We didn't calculate whether the crystal would hold so much, or would hold it in this form, so a real film may instead have other defects, clusters or a second phase.", "our tests": "We compared about 680 of our results with about 3 defects for each 100 sites, in PBEsol, with the dilute limit by another method and program, which they needn't match exactly. In hosts with ample carriers, about 530 defects with no spin gave a median of 0.99 times that limit, with four fifths between 0.78 and 1.22 times, and all between 0.3 and 2.5. Another 70 weak scatterers, whose limit is under 5 µΩ·cm, gave 0.8 to 2.3 times, and 34 that were run with spin 0.2 to 1.9. In semimetals and other hosts with few carriers, 46 gave 0.1 to 3.3 times. That leaves out the cases that we call unresolved and ten whose guests lay in another place, and no larger amount was compared. The functionals share these errors, so their spread is no bound on them.", "lab check": "This method narrowly passed its lab check on crystals. r²SCAN (or PBEsol, for three with moments) was off by a factor of 1.32 on average, where our limit for passing is 1.35, against the measured residual resistivities of 21 crystals with 2 to 26% of vacancies or solutes. It gave 0.6 to 1.3 times the measured value, but 3.5 times for one nitride whose perfect crystal is unstable. It put in the right order all ten pairs that differ only in amount, and whose measured values differ by over 20%. None had interstitials or exchanged atoms, and none was of NiAl, TiN, Ru, Mo, Rh or Ir.", "results": {"r²SCAN": {"the residual resistivity, in µΩ·cm": 117, "the same from each cell alone, µΩ·cm": [99.1, 123, 129], "the same from η of 0.2 to 0.6 eV, µΩ·cm": 123, "the same for the perfect crystal, which should give zero, µΩ·cm": 0.2, "states at the Fermi level, per eV and atom": 0.31, "the perfect crystal's states there": 0.78}, "PBEsol": {"the residual resistivity, in µΩ·cm": 113, "the same from each cell alone, µΩ·cm": [96.1, 119, 124], "the same from η of 0.2 to 0.6 eV, µΩ·cm": 119, "the same for the perfect crystal, which should give zero, µΩ·cm": 0.2, "states at the Fermi level, per eV and atom": 0.34, "the perfect crystal's states there": 0.81}, "LDA": {"the residual resistivity, in µΩ·cm": 112, "the same from each cell alone, µΩ·cm": [95.6, 119, 123], "the same from η of 0.2 to 0.6 eV, µΩ·cm": 118, "the same for the perfect crystal, which should give zero, µΩ·cm": 0.2, "states at the Fermi level, per eV and atom": 0.34, "the perfect crystal's states there": 0.81}}, "the methods' range, as % of their mean": 4, "the resistivity over the number of defects for each 100 of all the sites, µΩ·cm": {"r²SCAN": 9.9, "PBEsol": 9.6, "LDA": 9.5}, "the relaxed cells, in PBEsol": {"density, g/cm³": 6.54, "the perfect crystal's density, g/cm³": 8.06, "swelling over the perfect crystal with as many sites, % by volume (unsure by 0.5 points or more)": 5.9, "the largest principal strain of any cell against the perfect crystal, at equal volumes, % (unsure by up to 2 points)": 0.4, "rms move of the atoms from their sites, Å": 0.16, "shortest and typical distance from an atom of the first element to the nearest of the second, Å": {"Mg–Mg": [2.86, 3.12], "Mg–Ru": [2.77, 2.87], "Mg–Al": [2.56, 2.66], "Ru–Ru": [2.92, 3.0], "Ru–Al": [2.42, 2.51], "Al–Al": [2.59, 2.81]}}, "the first cell": {"vectors, Å": [[0.004, -12.127, 6.056], [3.047, -6.059, -12.101], [15.222, 3.025, 3.024]], "atoms, Å": [["Mg", 3.07, -15.01, -3.09], ["Mg", 3.18, -12.08, -5.97], ["Mg", 3.15, -9.13, -9.22], ["Mg", 3.03, -6.08, -6.04], ["Mg", 2.97, -6.15, -2.9], ["Mg", 2.99, -2.9, -2.92], ["Mg", 6.09, -12.04, 3.03], ["Mg", 6.08, -9.14, -6.12], ["Mg", 6.04, -9.15, 6.06], ["Mg", 6.23, -6.1, -6.03], ["Mg", 6.1, -6.14, 2.93], ["Mg", 6.08, -2.98, -6.04], ["Mg", 6.14, -2.98, 0.0], ["Mg", 9.23, -12.08, -3.03], ["Mg", 9.23, -3.07, -6.03], ["Mg", 12.08, -12.15, -6.05], ["Mg", 12.22, -6.16, 6.0], ["Mg", 12.14, -3.07, -0.02], ["Mg", 12.18, -3.05, 2.95], ["Mg", 12.16, 0.15, 0.04], ["Mg", 15.18, -12.11, -3.01], ["Mg", 15.21, -9.04, -6.02], ["Mg", 15.16, -6.24, -3.06], ["Mg", 15.16, -3.06, -6.06], ["Mg", 15.12, -3.08, -2.98], ["Al", 4.65, -10.73, -7.74], ["Al", 4.67, -16.71, -4.54], ["Al", 4.8, -13.6, -4.51], ["Al", 4.62, -13.46, -1.49], ["Al", 4.61, -10.58, -4.32], ["Al", 4.59, -10.61, -1.45], ["Al", 4.43, -10.57, 1.42], ["Al", 4.35, -10.59, 4.51], ["Al", 4.55, -7.59, -7.73], ["Al", 4.61, -7.75, -4.33], ["Al", 4.69, -7.7, -1.4], ["Al", 4.44, -7.69, 1.42], ["Al", 4.41, -7.61, 4.53], ["Al", 4.53, -4.53, -7.7], ["Al", 4.65, -4.45, -4.37], ["Al", 4.68, -4.65, -1.43], ["Al", 4.39, -4.57, 1.43], ["Al", 7.64, -10.63, -7.64], ["Al", 4.47, -13.54, 1.46], ["Al", 4.5, -1.36, -1.42], ["Al", 4.48, -1.43, 1.53], ["Al", 7.52, -16.72, -4.46], ["Al", 7.5, -13.61, -4.52], ["Al", 7.55, -13.53, -1.58], ["Al", 7.63, -10.61, -4.55], ["Al", 7.57, -10.56, -1.4], ["Al", 7.75, -10.57, 1.42], ["Al", 7.8, -10.6, 4.52], ["Al", 7.8, -7.61, -7.79], ["Al", 7.78, -7.65, -4.36], ["Al", 7.61, -7.61, -1.47], ["Al", 7.71, -7.7, 1.42], ["Al", 7.64, -7.76, 4.45], ["Al", 10.75, -13.76, -4.45], ["Al", 7.73, -4.61, -7.79], ["Al", 7.7, -4.62, -4.28], ["Al", 7.7, -4.64, -1.54], ["Al", 7.8, -4.55, 1.46], ["Al", 10.61, -10.43, -7.62], ["Al", 7.75, -13.55, 1.61], ["Al", 7.83, -1.47, -1.53], ["Al", 7.72, -1.42, 1.5], ["Al", 10.61, -7.58, -7.62], ["Al", 7.71, 1.48, 1.56], ["Al", 10.82, -13.63, -1.48], ["Al", 10.65, -10.4, -4.59], ["Al", 10.76, -10.52, -1.41], ["Al", 10.68, -10.6, 1.51], ["Al", 10.61, -10.48, 4.45], ["Al", 10.61, -7.59, -4.55], ["Al", 10.66, -7.6, -1.45], ["Al", 10.63, -7.6, 1.54], ["Al", 10.64, -7.73, 4.37], ["Al", 13.61, -13.85, -4.43], ["Al", 10.69, -4.65, -7.64], ["Al", 10.72, -4.66, -4.4], ["Al", 10.59, -4.67, -1.56], ["Al", 10.48, -4.75, 1.55], ["Al", 10.46, -4.56, 4.38], ["Al", 10.78, -1.43, -4.44], ["Al", 10.57, -1.47, -1.67], ["Al", 10.44, -1.42, 1.55], ["Al", 13.53, -7.44, -7.6], ["Al", 10.57, 1.6, 1.62], ["Al", 13.52, -13.63, -1.48], ["Al", 13.53, -10.44, -4.42], ["Al", 13.6, -10.5, -1.41], ["Al", 13.7, -10.59, 1.51], ["Al", 13.8, -10.49, 4.46], ["Al", 13.44, -7.58, -4.57], ["Al", 13.57, -7.67, -1.38], ["Al", 13.67, -7.58, 1.54], ["Al", 13.79, -7.69, 4.47], ["Al", 13.88, -7.72, 7.62], ["Al", 13.61, -4.63, -7.62], ["Al", 13.45, -4.69, -4.59], ["Al", 13.61, -4.73, -1.4], ["Al", 13.85, -4.74, 1.52], ["Al", 13.92, -4.65, 4.46], ["Al", 16.95, -10.57, -4.51], ["Al", 13.53, -1.34, -4.5], ["Al", 13.79, -1.35, -1.55], ["Al", 13.94, -1.4, 1.55], ["Al", 13.77, -1.44, 4.43], ["Al", 13.78, 1.65, 1.63], ["Al", 16.7, -4.57, -7.69], ["Al", 16.81, -13.69, -1.55], ["Al", 16.61, -10.47, -1.47], ["Al", 16.66, -10.54, 1.55], ["Al", 1.45, -13.54, 1.4], ["Al", 16.87, -7.57, -4.55], ["Al", 16.78, -7.6, -1.35], ["Al", 1.52, -10.65, -1.51], ["Al", 1.52, -10.63, 1.5], ["Al", 1.5, -10.59, 4.57], ["Al", 16.8, -4.69, -4.61], ["Al", 16.72, -4.78, -1.4], ["Al", 1.4, -7.72, -1.42], ["Al", 1.53, -7.63, 1.48], ["Al", 4.62, -13.7, -7.66], ["Al", 16.74, -1.36, -4.57], ["Al", 1.36, -4.37, -4.52], ["Al", 1.38, -4.54, -1.38], ["Al", 1.62, -4.67, 1.38], ["Al", 1.45, -1.35, -1.4], ["Al", 4.7, -7.49, -10.66], ["Ru", 15.17, -3.02, 5.99], ["Ru", 3.08, -6.01, -11.98], ["Ru", 3.03, -15.05, -5.92], ["Ru", 3.06, -12.21, -3.06], ["Ru", 3.04, -12.17, -0.04], ["Ru", 3.02, -12.17, 3.01], ["Ru", 3.15, -9.01, -6.04], ["Ru", 3.05, -9.1, -2.96], ["Ru", 3.0, -9.13, -0.04], ["Ru", 3.01, -9.12, 3.01], ["Ru", 2.95, -6.05, -9.01], ["Ru", 3.04, -6.1, -0.14], ["Ru", 3.1, -6.1, 2.98], ["Ru", 3.12, -3.19, -5.95], ["Ru", 3.08, -3.02, -0.13], ["Ru", 3.07, 0.05, 0.01], ["Ru", 6.1, -15.14, -6.01], ["Ru", 6.09, -15.15, -2.91], ["Ru", 6.08, -12.04, -6.07], ["Ru", 6.15, -12.07, -3.01], ["Ru", 6.14, -12.17, 0.12], ["Ru", 6.07, -9.1, -9.1], ["Ru", 6.15, -9.1, -2.98], ["Ru", 6.1, -9.13, 0.1], ["Ru", 6.04, -9.18, 3.07], ["Ru", 6.06, -6.07, -8.97], ["Ru", 6.02, -6.07, -3.09], ["Ru", 6.11, -6.04, 0.11], ["Ru", 6.1, -2.95, -2.94], ["Ru", 6.09, -3.1, 2.81], ["Ru", 6.14, 0.08, -0.09], ["Ru", 9.15, -15.08, -3.03], ["Ru", 9.21, -12.19, -6.08], ["Ru", 9.17, -12.24, -0.09], ["Ru", 9.17, -12.08, 2.98], ["Ru", 9.05, -9.1, -6.12], ["Ru", 9.15, -9.2, -2.99], ["Ru", 9.17, -9.13, -0.04], ["Ru", 9.11, -9.12, 2.97], ["Ru", 9.13, -9.07, 6.06], ["Ru", 9.16, -6.06, -9.2], ["Ru", 9.03, -6.0, -6.07], ["Ru", 9.15, -6.13, -2.99], ["Ru", 9.11, -6.11, -0.01], ["Ru", 9.0, -6.12, 3.11], ["Ru", 9.18, -3.03, -3.08], ["Ru", 9.24, -3.02, -0.03], ["Ru", 9.15, -3.03, 2.98], ["Ru", 9.23, 0.06, -0.04], ["Ru", 12.15, -15.17, -2.95], ["Ru", 12.19, -12.09, -3.08], ["Ru", 12.17, -12.09, 0.01], ["Ru", 12.21, -12.07, 3.17], ["Ru", 12.23, -9.12, -6.12], ["Ru", 12.14, -9.06, -2.99], ["Ru", 12.16, -9.07, 0.09], ["Ru", 12.2, -9.09, 3.03], ["Ru", 12.18, -9.04, 6.1], ["Ru", 12.16, -6.05, -9.09], ["Ru", 12.07, -6.08, -6.07], ["Ru", 12.2, -6.11, -2.95], ["Ru", 12.14, -6.02, 0.11], ["Ru", 12.15, -5.98, 3.17], ["Ru", 12.15, -3.06, -5.98], ["Ru", 12.29, -3.04, -2.89], ["Ru", 12.19, -0.08, 2.92], ["Ru", 15.2, -15.1, -2.93], ["Ru", 15.22, -12.19, -0.09], ["Ru", 15.25, -12.14, 2.96], ["Ru", 15.24, -9.07, -3.11], ["Ru", 15.21, -9.08, -0.01], ["Ru", 15.23, -9.08, 2.97], ["Ru", 15.24, -9.12, 6.06], ["Ru", 15.2, -6.09, -6.04], ["Ru", 15.2, -6.13, -0.04], ["Ru", 15.23, -6.15, 3.05], ["Ru", 15.16, -6.1, 6.1], ["Ru", 15.24, -3.03, -0.08], ["Ru", 15.16, -3.06, 2.99], ["Ru", 15.25, 0.08, 0.01], ["Ru", 15.28, 0.06, 3.1]]}, "run_times": ["relaxations with the learned potential PET-MAD, and not DFT, 4 runs (212 atoms): 25 to 30 s each on 4 vCPUs (AMD EPYC).", "PBEsol relaxation, in VASP, 4 runs (212 atoms): 563 to 1,565 s each on 32 vCPUs (AMD EPYC).", "r²SCAN single point with optical matrix elements, in VASP, 6 runs (212 atoms): 1,569 to 2,964 s each on 32 vCPUs (AMD EPYC, Intel Xeon).", "PBEsol single point with optical matrix elements, in VASP, 6 runs (212 atoms): 965 to 2,095 s each on 32 vCPUs (AMD EPYC, Intel Xeon).", "LDA single point with optical matrix elements, in VASP, 6 runs (212 atoms): 1,038 to 1,999 s each on 32 vCPUs (AMD EPYC, Intel Xeon)."]}